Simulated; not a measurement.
{"series": "Knocking Al off bare Al(111), from atom 59", "what_changes": "the kick's angle from the normal, at one azimuth", "about": "These values are gathered from the members' own records, and the series may have further members that aren't given here. A pair of members is compared in the methods that have both. The methods disagree on it if two put it in opposite orders, each by more than any stated margin, and it's otherwise too close to tell if one is within that margin. Signs are counted likewise. A percentage is null where the mean size is within the margin. Agreement between methods doesn't show that they're right.", "quantities": [{"quantity": "the least kick that takes it off, in eV", "methods_and_checks": ["Molecular dynamics in r²SCAN in VASP, on few k-points, with each threshold found to within 3%. Where surfaces are compared, each has one site, chosen for its few bonds to the host, and beside a foreign atom if any is. It needn't be the easiest site. A group's atoms all get the same velocity, and the threshold for a recoil of just one of them could be quite different. A sample was searched again in other functionals. Three thresholds in r²SCAN were checked against electron-beam damage. A threshold's largest part is the energy to free an atom, which was checked by 24 elements' cohesive energies, without zero-point or spin–orbit terms. In r²SCAN those are a mean of 0.36 eV (6%) off, and the differences between elements 0.51 eV (25%), of which 94% have the right sign. The three thresholds meet the marks that were set beforehand, but those differences miss theirs, of 20%, so a comparison between elemental solids is rough."], "members": [{"member": "0°", "r²SCAN": 4.41}, {"member": "25°", "note": "After a weaker kick it comes back while moving fast sideways, and might then bounce off.", "r²SCAN": 5.15}, {"member": "50°", "note": "It probably has to squeeze past another atom. After a weaker kick it comes back while moving fast sideways, and might then bounce off.", "r²SCAN": 6.39}]}, {"quantity": "the frozen removal energy, in eV", "methods_and_checks": ["In VASP, on few k-points. The energy to take the kicked atoms far away with every atom frozen, theirs and the slab's, as single points on the r²SCAN structure. The slab and the free atoms are each neutral, and each the lowest that a few starting spins led to. The other methods start from r²SCAN's electronic states, and only rVV10 has long-range dispersion. Nothing relaxes, so it's more than a desorption energy. It can't be measured."], "members": [{"member": "0°", "r²SCAN": 4.2, "r²SCAN+rVV10": 4.36, "PBEsol": 4.41, "RPBE": 3.64}, {"member": "25°", "r²SCAN": 4.2, "r²SCAN+rVV10": 4.36, "PBEsol": 4.41, "RPBE": 3.64}, {"member": "50°", "r²SCAN": 4.2, "r²SCAN+rVV10": 4.36, "PBEsol": 4.41, "RPBE": 3.64}], "agreement": {"margin": 0.1, "all methods": {"on_each_member's_sign": {"agree": 3, "disagree": 0}, "on_each_pair's_order": {"agree": 0, "disagree": 0, "too_close_to_tell": 3}}, "r²SCAN+rVV10 against r²SCAN": {"on_each_member's_sign": {"agree": 3, "disagree": 0}, "on_each_pair's_order": {"agree": 0, "disagree": 0, "too_close_to_tell": 3}, "mean_difference": 0.16, "mean_absolute_difference_as_percent_of_the_mean_size": 3.8, "mean_absolute_difference_in_changes_between_members_as_percent_of_their_mean_size": null}, "PBEsol against r²SCAN": {"on_each_member's_sign": {"agree": 3, "disagree": 0}, "on_each_pair's_order": {"agree": 0, "disagree": 0, "too_close_to_tell": 3}, "mean_difference": 0.21, "mean_absolute_difference_as_percent_of_the_mean_size": 5.0, "mean_absolute_difference_in_changes_between_members_as_percent_of_their_mean_size": null}, "RPBE against r²SCAN": {"on_each_member's_sign": {"agree": 3, "disagree": 0}, "on_each_pair's_order": {"agree": 0, "disagree": 0, "too_close_to_tell": 3}, "mean_difference": -0.56, "mean_absolute_difference_as_percent_of_the_mean_size": 13.3, "mean_absolute_difference_in_changes_between_members_as_percent_of_their_mean_size": null}}}]}